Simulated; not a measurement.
{"formula": "Ti2O3", "space_group": "Pnma", "property": "surface energy and band edges", "of": {"face": "(1 0 1)", "termination": "O, with O at 0.27 Å and TiO at 0.89 Å beneath it as cut"}, "method": {"name": "r²SCAN+U (U = 1.4 eV on Ti) on a slab", "program": "dft", "known_error": "Magnets with a gap are untested, and on ten faces of other crystals ionisation energies were on average 0.8 eV too low in r²SCAN and 0.4 eV off in HSE06, and up to 1.7 and 1.1 too low. No slab in those tests had a U."}, "notes": ["Those differ slightly, which adds to the error of any difference between the runs, and can by itself fail a check.", "The moments are sizes, for each element's outermost atoms, however deep those lie. Each is within a sphere whose radius is about 0.4 of its atom's shortest bond, so a change in that bond at the face changes the value by that alone.", "The cut breaks 24.5 Ti–O (2.11 to 2.14 Å) bonds per nm², for the two new faces together.", "With a U, the d or f electrons at a face may have several states, and no other was sought.", "The slab is bare and stoichiometric. A learned potential (PET-OMat) chose its cut and starting positions, from which r²SCAN+U relaxed it, with its middle held. A reconstruction may have been missed.", "The remaining notes are on the crystal's structure and ground state.", "A real form can lie above another if it is made at high pressure or temperature. DFT can also misrank two forms, as r²SCAN puts rutile above anatase, and hcp Co above bcc.", "r²SCAN+U can choose the wrong magnetic order, or give one to a crystal that really has none.", "A U can give moments to a compound with one d electron that really has none, as it does the metal SrVO₃, and VO₂, whose ions really pair."], "caution": "Some of these results are doubtful; see the notes after them.", "values": {"surface_energy_J_per_m2": 1.46, "ionisation_energy_eV": 4.69, "electron_affinity_eV": 3.81, "gap_at_face_eV": 0.88, "tensile_surface_stress_averaged_over_directions_N_per_m": 2.1, "outer_atoms_move_out_from_slab_middle_A": {"O": -0.06}, "moment_within_spheres_of_topmost_atoms_μB": {"Ti": 0.4}, "their_moment_within_spheres_in_the_crystal_μB": {"Ti": 0.46}}, "structure": {"cell": {"a": 7.846, "b": 2.881, "c": 8.173}, "sites": [["Ti", "4c", 0.0249, 0.25, 0.1842], ["Ti", "4c", 0.1926, 0.25, 0.5172], ["O", "4c", 0.1213, 0.25, 0.9472], ["O", "4c", 0.29, 0.25, 0.1893], ["O", "4c", 0.4436, 0.25, 0.8749]], "relaxed_in": "r²SCAN+U (U = 1.4 eV on Ti)", "starting_structure": "a calculated one from the Materials Project", "slab": {"atoms": 120, "thickness_A": 17.0, "surface_cell": {"a": 5.76, "b": 11.33, "gamma": 89.9}}}, "ground_state": {"method": "r²SCAN+U", "program": "dft", "energy_above_hull_meV_per_atom": 63, "magnetic_order": "antiferromagnetic"}, "notes_on_the_results": {"notes": ["The slab was started in the crystal's magnetic order, and no other was tried, but the spins of some Ti atoms near a face turned over.", "A calculation of the band edges in HSE06 failed, since the slab's spins changed in one of its runs.", "Another cut of this face gives 1.44 J/m².", "The remaining notes are on the crystal's structure and ground state.", "The crystal lies 63 meV per atom above another structure of this formula, one from OQMD in space group Immm.", "Another structure of this formula, one from the Materials Project in space group C2/c, lies 52 meV per atom below the crystal.", "In its magnetic order, a distortion shifts atoms by up to 0.01 Å, which is averaged out in the structure that is given."]}, "run_times": {"this_property": ["The learned potential PET-OMat, first guess at the structure, which DFT may not use (40 atoms): 8 s on 4 vCPUs (AMD EPYC).", "The learned potential PET-OMat, screening and relaxations of candidate slabs, 4 runs: from 70 s (at most 96 atoms, 1 face) to 11 min (at most 200 atoms, 9 faces) on 16 vCPUs (AMD EPYC), summing to 16 min.", "r²SCAN+U relaxation in a fixed cell, with its SCF unconverged (80 atoms, 8 k-points, spin-polarised, cell with vacuum): 12 min on 16 vCPUs (AMD EPYC).", "r²SCAN+U relaxation in a fixed cell (80 atoms, 8 k-points, spin-polarised, cell with vacuum, 12 steps): 92 min on 32 vCPUs (AMD EPYC).", "r²SCAN+U single point, 15 runs (spin-polarised): from 28 s (40 atoms, 90 k-points) to 5.2 min (120 atoms, 20 k-points, cell with vacuum) on 16 vCPUs, summing to 28 min.", "r²SCAN+U relaxation in a fixed cell, 7 runs (spin-polarised, cell with vacuum): from 1.9 min (80 atoms, 8 k-points, 9 steps) to 6.8 min (120 atoms, 12 k-points, 8 steps) on 16 vCPUs, summing to 30 min.", "r²SCAN+U single point with band energies, 6 runs (spin-polarised): from 16 s (40 atoms, 24 k-points, bands at 1 k-point) to 11 min (120 atoms, 20 k-points, bands at 22 k-points, cell with vacuum) on 16 vCPUs, summing to 30 min.", "HSE06 single point with band energies (40 atoms, 24 k-points, bands at 1 k-point, spin-polarised): 2.0 min on 16 vCPUs (AMD EPYC).", "HSE06 single point (80 atoms, 6 k-points, spin-polarised, cell with vacuum): 4.2 h on 32 vCPUs (AMD EPYC).", "HSE06 single point, with its SCF unconverged, 2 runs (80 atoms, 6 k-points, spin-polarised, cell with vacuum): 6.8 to 14 min each on 32 vCPUs (AMD EPYC).", "HSE06 single point, with its SCF unconverged (80 atoms, 6 k-points, spin-polarised, cell with vacuum): 16 min on 16 vCPUs (AMD EPYC).", "HSE06 single point, unfinished, 2 runs (80 atoms, spin-polarised, cell with vacuum): 5.0 h (9 k-points) and 10 h (6 k-points) on 16 vCPUs (AMD EPYC).", "Together these used 470 vCPU-hours.", "These runs were for 4 cuts of its faces together."]}}